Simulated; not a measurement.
{"formula": "BaAu2InSe4", "space_group": "I222", "property": "orbital make-up of the electronic states", "method": {"name": "r²SCAN+rVV10, with Löwdin's projections of the states", "program": "our DFT code", "known_error": "In our tests on 61 crystals, our DFT code and VASP agreed within 0.05 eV on a centre and 1 point on a share nine times in ten, but another choice of orbitals often changes a share by 10 to 60% of itself, and typically moves a centre by 0.1 eV, or by 0.3 for an early metal's d and 0.7 for a metal's p."}, "notes": ["Our DFT code projects the states on free atoms' orbitals, made orthogonal by Löwdin's method, and our own script averages over energy, so counts and shares are approximate.", "A shell's centre is the mean energy of the middle 80% of its filled states, over all its element's atoms, and its marks are the means around their 10% and 90% points. Its count includes its share of the bonds, so a formally empty shell has one too.", "Energies are from the Fermi level, and states are counted down to −12 eV, or −17 for Ba 5p, In 5s, In 5p and Se 4p. A shell may have gaps between its marks, so its centre is a mean and needn't be a level. Weight in a distant band can pull a mark far out, and the centre too.", "Densities of states are of both spins, and are converged to about 5%, except beside narrow peaks and in dips. Those at the Fermi level are averaged over about 0.1 eV, so beside a steep edge they take in its tail.", "The rest of the states lies in shells that aren't named, such as most elements' outer s, or in no orbital, as between the atoms. Most metals' empty p shells aren't projected on, so their neighbours' counts and shares take in part of that weight.", "The empty d shell of Ba is projected on for the shares, and not for the counts.", "The d shell of Ba is wide enough to take in part of the neighbours' states, so its weight at the Fermi level can be too high.", "These states are calculated without spin–orbit coupling, which would split Au 5d, Ba 5p, In 5p and Se 4p."], "structure": {"cell": {"a": 7.076, "b": 7.311, "c": 8.294}, "sites": [["Ba", "2a", 0, 0, 0], ["Au", "4j", 0, 0.5, 0.1724], ["In", "2c", 0, 0, 0.5], ["Se", "8k", 0.2149, 0.2028, 0.3202]], "relaxed_in": "r²SCAN+rVV10", "starting_structure": "a calculated one from the Alexandria database"}, "values": {"filled_shells": {"Ba 5p": {"electrons_per_atom": 6.0, "centre_eV": -12.52, "lower_mark_eV": -13.3, "upper_mark_eV": -12.0}, "Au 5d": {"electrons_per_atom": 9.6, "centre_eV": -3.59, "lower_mark_eV": -4.9, "upper_mark_eV": -1.7}, "In 5s": {"electrons_per_atom": 1.0, "centre_eV": -6.23, "lower_mark_eV": -13.2, "upper_mark_eV": -3.2}, "In 5p": {"electrons_per_atom": 1.6, "centre_eV": null, "lower_mark_eV": null, "upper_mark_eV": -1.5}, "Se 4p": {"electrons_per_atom": 4.8, "centre_eV": -2.51, "lower_mark_eV": -5.4, "upper_mark_eV": -0.8}}, "states_at_the_fermi_level_per_eV_per_atom": 0.3, "mean_states_per_eV_per_atom_in_ranges_from_the_fermi_level": {"−1.5 to 0 eV": 0.74, "−0.3 to 0 eV": 0.31, "0 to 0.3 eV": 0.23, "0 to 1.5 eV": 0.083}, "shares_at_the_fermi_level_percent": {"Se 4p": 56, "Au 5d": 25, "In 5p": 1, "Ba 5d": 1, "the rest": 17}, "states_at_the_fermi_level_per_eV_per_atom_of_its_element": {"Ba 5d": 0.033, "Au 5d": 0.3, "In 5s": 0.011, "In 5p": 0.034, "Se 4p": 0.34}}, "ground_state": {"method": "r²SCAN+rVV10", "program": "our DFT code", "energy_above_hull_meV_per_atom": 55, "magnetic_order": "none"}, "notes_on_the_results": {"notes": ["Part of In 5p lies far down, among the s bands, which pull its lower mark down to −13.2 eV, and can pull its centre too, which comes out at −5.80 eV, so neither is given as a value.", "Within 1.5 eV of the Fermi level the density of states, per eV and atom and averaged over about 0.1 eV, is highest (1.26) at −1.00 eV. Unaveraged, it is under 0.002, as in a gap or a very light band, from about +1.33 to +1.68 eV."]}, "run_times": {"this_property": ["Our DFT code, r²SCAN+rVV10 single point with density of states, 2 runs (8 atoms, 7×7×7 k-mesh, 13×13×13 k-mesh for the density of states): 52 to 59 s each on 16 vCPUs (AMD EPYC).", "Of these, the runs added for the analysis of the shells (methods run: r²SCAN+rVV10) used 14 vCPU-minutes.", "Of these, the runs added for the analysis of the Fermi level (methods run: r²SCAN+rVV10) used 16 vCPU-minutes.", "A calculation may also rest on runs that weren't added for it."]}}